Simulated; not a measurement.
{"formula": "PrCo2Si2", "space_group": "I4/mmm", "property": "orbital make-up of the electronic states", "method": {"name": "r²SCAN, with Löwdin's projections of the states", "program": "our DFT code", "known_error": "In our tests on 61 crystals, our DFT code and VASP agreed within 0.05 eV on a centre and 1 point on a share nine times in ten, but another choice of orbitals often changes a share by 10 to 60% of itself, and typically moves a centre by 0.1 eV, or by 0.3 for an early metal's d and 0.7 for a metal's p."}, "notes": ["Our DFT code projects the states on free atoms' orbitals, made orthogonal by Löwdin's method, and our own script averages over energy, so counts and shares are approximate.", "A shell's centre is the mean energy of the middle 80% of its filled states, over all its element's atoms, and its marks are the means around their 10% and 90% points. Its count includes its share of the bonds, so a formally empty shell has one too.", "Energies are from the Fermi level, and states are counted down to −12 eV, or −17 for Pr 5d and Si 3p. A shell may have gaps between its marks, so its centre is a mean and needn't be a level. Weight in a distant band can pull a mark far out, and the centre too.", "Densities of states are of both spins, and are converged to about 5%, except beside narrow peaks and in dips. Those at the Fermi level are averaged over about 0.1 eV, so beside a steep edge they take in its tail.", "The rest of the states lies in shells that aren't named, such as most elements' outer s, or in no orbital, as between the atoms. Most metals' empty p shells aren't projected on, so their neighbours' counts and shares take in part of that weight.", "The d shell of Pr is wide enough to take in part of the neighbours' states, so its weight in the filled states and at the Fermi level can be too high.", "The remaining notes are on the crystal's structure and ground state.", "Pr is calculated as trivalent, with its 4f electrons held in the core, so their moment and levels are left out. Its PAW file is pslibrary's, regenerated with an added f projector that was set by agreement with VASP.", "r²SCAN can give a metal moments that are too large, or that the real one lacks, and can choose the wrong order."], "caution": "The crystal's structure or ground state is in some doubt; see the notes after the results.", "values": {"filled_shells": {"Pr 5d": {"electrons_per_atom": 2.4, "centre_eV": -2.79, "lower_mark_eV": -7.8, "upper_mark_eV": -0.4}, "Co 3d": {"electrons_per_atom": 8.0, "centre_eV": -2.04, "lower_mark_eV": -3.7, "upper_mark_eV": -0.8}, "Si 3p": {"electrons_per_atom": 2.9, "centre_eV": -3.33, "lower_mark_eV": -5.6, "upper_mark_eV": -1.2}}, "states_at_the_fermi_level_per_eV_per_atom": 0.5, "mean_states_per_eV_per_atom_in_ranges_from_the_fermi_level": {"−1.5 to 0 eV": 1.0, "−0.3 to 0 eV": 0.58, "0 to 0.3 eV": 0.5, "0 to 1.5 eV": 0.54}, "shares_at_the_fermi_level_percent": {"Co 3d": 50, "Pr 5d": 22, "Si 3p": 18, "the rest": 9}, "states_at_the_fermi_level_per_eV_per_atom_of_its_element": {"Pr 5d": 0.55, "Co 3d": 0.62, "Si 3p": 0.23}}, "structure": {"cell": {"a": 3.993, "c": 9.862}, "sites": [["Pr", "2a", 0, 0, 0], ["Co", "4d", 0, 0.5, 0.25], ["Si", "4e", 0, 0, 0.3621]], "relaxed_in": "r²SCAN", "starting_structure": "a calculated one from the Materials Project"}, "ground_state": {"method": "r²SCAN", "program": "our DFT code", "energy_above_hull_meV_per_atom": 0, "magnetic_order_without_4f_moments": "antiferromagnetic"}, "notes_on_the_results": {"notes": ["Within 1.5 eV of the Fermi level the density of states, per eV and atom and averaged over about 0.1 eV, is highest (1.90) at −1.40 eV. It stays above half of that from −1.93 to −0.93 eV, which reaches beyond those 1.5 eV. Within 1.5 eV of the Fermi level it is lowest (0.33) at the upper end of that range.", "The remaining notes are on the crystal's structure and ground state.", "In its magnetic order, a distortion strains the crystal by up to 1.1%, which is averaged out in the structure that is given."]}, "run_times": {"this_property": ["Our DFT code, r²SCAN single point with density of states (10 atoms, 294 k-points, 2,352-point k-mesh for the density of states, spin-polarised): 93 s on 16 vCPUs (Intel Xeon)."]}}